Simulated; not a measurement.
{"formula": "MnHfTe4", "space_group": "P2/m", "property": "electric field gradients and quadrupole couplings", "method": {"name": "r²SCAN+rVV10", "program": "dft", "known_error": "In our tests on 74 crystals, none a known magnet or with a U, 83 quadrupole couplings lay typically 10% from the measured ones, but small ones can be far off, and in four salts with nearly degenerate d orbitals Fe's Mössbauer splittings were mostly 1.6 to 3 times too large."}, "notes": ["The gradients are for atoms at rest. Vzz is the tensor's principal value of largest size. A coupling is the size of eQVzz/h, for the isotope's tabulated quadrupole moment Q (Stone, IAEA, INDC(NDS)-0833, 2021). A site's number counts its element's sites in the structure's order.", "Spin–orbit coupling is left out, which can move the gradients at and beside Hf and Te. In our tests it moved some heavy elements' by next to nothing, and Bi's in Bi₂Se₃ by over half.", "The gradients are those of the magnetic state, whose order, uneven filling of the orbitals or slight distortion can give a site a gradient or an asymmetry that the structure's symmetry forbids. Where it makes a site's atoms differ, the largest is given. An NQR line leaves out the hyperfine field of that order, which would split it.", "The remaining notes are on the crystal's structure and ground state.", "r²SCAN+rVV10 can give a metal moments that are too large, or that the real one lacks, and can choose the wrong order."], "caution": "Some of these results are doubtful; see the notes after them.", "values": {"sites": {"Mn": {"Vzz_1e21_V_per_m2": 1.78, "asymmetry": 0.25, "Vzz_axis": "at 74° to its shortest bond (to Te)", "isotope": "55Mn", "quadrupole_coupling_size_MHz": 14.2, "highest_NQR_line_MHz": 4.21}, "Hf": {"Vzz_1e21_V_per_m2": -7.35, "asymmetry": 0.94, "isotope": "177Hf", "quadrupole_coupling_size_MHz": 599, "highest_NQR_line_MHz": 116}, "Te1": {"Vzz_1e21_V_per_m2": 23.8, "asymmetry": 0.04}, "Te2": {"Vzz_1e21_V_per_m2": -24.3, "asymmetry": 0.03}}}, "structure": {"cell": {"a": 6.734, "b": 3.945, "c": 6.532, "beta": 91.16}, "sites": [["Mn", "1a", 0, 0, 0], ["Hf", "1e", 0.5, 0.5, 0], ["Te", "2m", 0.3232, 0, 0.7347], ["Te", "2n", 0.1565, 0.5, 0.2463]], "relaxed_in": "r²SCAN+rVV10", "starting_structure": "a calculated one from the Alexandria database"}, "ground_state": {"method": "r²SCAN+rVV10", "program": "dft", "energy_above_hull_meV_per_atom": 50, "magnetic_order": "ferromagnetic"}, "notes_on_the_results": {"notes": ["By Löwdin's projections, Mn's d orbitals hold 5.49 electrons, and dxy + dx²−y² − (dxz + dyz)/2 − dz² is 0.00, with z along the axis of Vzz. These counts move charge from anions to cations, so they compare only between sites with like neighbours, and to about 0.03 electron. A positive imbalance makes Vzz more positive, but uneven p orbitals, which aren't counted, often outweigh it.", "At Hf, Te1 and Te2, a coarser mesh of k-points may change the gradient by up to a quarter, or by 0.04 × 10²¹ V/m² where it is small.", "Where the asymmetry is near 1, Vzz's sign and axis say little."]}, "run_times": {"this_property": ["r²SCAN+rVV10 single point with electric field gradients, 2 runs (6 atoms, spin-polarised): 79 s (1,078 k-points) and 2.1 min (2,268 k-points) on 16 vCPUs (AMD EPYC).", "r²SCAN+rVV10 single point (6 atoms, 512 k-points, spin-polarised): 40 s on 16 vCPUs (AMD EPYC).", "Together these used 65 vCPU-minutes."]}}